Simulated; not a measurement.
{"formula": "SrLaCoRuO6", "space_group": "Pc", "property": "Mössbauer parameters", "of": {"nucleus": "99Ru"}, "method": {"name": "r²SCAN", "program": "dft", "known_error": "In our tests its isomer shifts missed 11 measured ones by 0.06 mm/s on average, of a range of 1.9."}, "notes": ["The parameters are for atoms at rest. Velocities are for the γ ray of 89.4 keV. They are calculated without the U, on the structure and in the magnetic order that r²SCAN+U gave. The coupling is eQVzz, for the excited level's tabulated quadrupole moment Q of +231 mb (Stone, IAEA, INDC(NDS)-0833, 2021).", "The hyperfine field rests on the calculated magnetic order, leaves out its orbital and dipolar parts, which can be as large, and isn't given as a value. In our tests on two oxides, with parallel spins, it was 0.9 and 2.9 times the measured one.", "The isomer shift is against Ru metal, from the density at the nucleus by a straight line that is fitted to the measured shifts of 11 sites. Four of those are complex ions, which we calculated in salts of our own choice. We haven't compared this nucleus's calculated couplings with measured ones.", "The gradients are those of the magnetic state, whose order, uneven filling of the orbitals or slight distortion can give a site a gradient or an asymmetry that the structure's symmetry forbids.", "The gradient at Ru depends on how its open d shell is filled, which spin–orbit coupling, left out here, can change. In our tests on four salts of Fe with nearly degenerate d orbitals, the splittings were mostly 1.6 to 3 times too large.", "The remaining notes are on the crystal's structure and ground state.", "r²SCAN+U can choose the wrong magnetic order, or give one to a crystal that really has none."], "caution": "The crystal's structure or ground state is in some doubt; see the notes after the results.", "structure": {"cell": {"a": 5.584, "b": 5.616, "c": 9.657, "beta": 125.42}, "sites": [["Sr", "2a", 0, 0.2181, 0], ["La", "2a", 0.4858, 0.2894, 0.4994], ["Co", "2a", 0.2447, 0.2471, 0.7489], ["Ru", "2a", 0.746, 0.2483, 0.2501], ["O", "2a", 0.0642, 0.0451, 0.2898], ["O", "2a", 0.4392, 0.464, 0.2153], ["O", "2a", 0.5031, 0.0309, 0.7107], ["O", "2a", 0.5632, 0.2652, 0.0071], ["O", "2a", 0.9073, 0.2392, 0.4927], ["O", "2a", 0.9931, 0.4787, 0.7859]], "relaxed_in": "r²SCAN+U (U = 2.3 eV on Co)", "starting_structure": "a calculated one from the Alexandria database"}, "values": {"sites": {"Ru": {"isomer_shift_mm_per_s": -0.01, "quadrupole_coupling_mm_per_s": 0.12, "Vzz_1e21_V_per_m2": 1.57, "asymmetry": 0.17, "Vzz_axis": "at 68° to its shortest bond (to O)", "contact_hyperfine_field_T": null}}}, "ground_state": {"method": "r²SCAN+U", "program": "dft", "energy_above_hull_meV_per_atom": 0, "magnetic_order": "antiferromagnetic"}, "notes_on_the_results": {"notes": ["At Ru the calculation gives a contact hyperfine field of size 45.7 T.", "By Löwdin's projections, Ru's d orbitals hold 6.02 electrons, and dxy + dx²−y² − (dxz + dyz)/2 − dz² is +0.03, with z along the axis of Vzz. These counts move charge from anions to cations, so they compare only between sites with like neighbours, and to about 0.03 electron. A positive imbalance makes Vzz more positive, but uneven p orbitals, which aren't counted, often outweigh it.", "The remaining notes are on the crystal's structure and ground state.", "The electrons with a U may settle in several states, and this is the lowest that a search found in this cell.", "The crystal has moments on Ru, which has no U, and in our tests on such compounds the gap in r²SCAN+U was typically a third of HSE06's.", "The ground state leaves out spin–orbit coupling, which is strong on Ru, and can change or remove the moments, and with them the order and any gap."]}, "run_times": {"this_property": ["r²SCAN single point, 3 runs (40 atoms, spin-polarised): from 1.7 min (16 k-points) to 3.0 min (75 k-points) on 16 vCPUs, summing to 7.5 min.", "r²SCAN single point with electric field gradients (40 atoms, 75 k-points, spin-polarised): 3.3 min on 16 vCPUs (AMD EPYC).", "Together these used 2.9 vCPU-hours."]}}